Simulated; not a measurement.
{"material": "amorphous Si₀.₈Al₀.₂O₁.₃₈N₀.₃₅ on 4H-SiC", "family": "amorphous insulators on GaN and silicon carbide", "design": {"channel": "4H-SiC", "host": "Si", "guest": "Al", "share": 0.2, "nitrogen": 0.2}, "what": "one cell of amorphous Si₀.₈Al₀.₂O₁.₃₈N₀.₃₅", "formula": "Al9N15O61Si35", "method": "Quenched from the melt with the learned potential PET-MAD, which also gave the vibrations, and relaxed with its cell in r²SCAN (our DFT code). The gap with vibrations is from one snapshot, so its difference from the gap at rest is noisy. A gap is at Γ. It passes over one filled level for every 20 anions, and up to as many empty ones that are spread over fewer than ten atoms. The optical permittivity is from r²SCAN in VASP.", "check_against_measurements": {"summary": "Barriers for holes were compared with 18 photoemission values from three groups, mostly of simple oxides on GaN. A change of insulator within one group's values was 0.63 eV off, against 1.03 eV for predicting no change, but among the metal oxides alone it was hardly better than predicting no change. Barriers for electrons failed the same check (1.6 eV off, no better than no change), and oxynitrides, the interface's own dipole and the other properties are unchecked.", "properties": {"barrier for holes": {"bar": "missed, with an error in a change of 0.63 eV, where 0.5 was allowed and predicting no change gives 1.03", "least_change_taken_as_resolved": "0.65 eV"}}, "failed": {"barrier for electrons": "an error in a change of 1.63 eV, against a bar of 0.50 and 1.60 for predicting no change"}}, "known_limit": "Against 12 measured cases on GaN and SiC, ten of this method's conduction edges were within about 0.8 eV, as often high as low. MgO's was about 3 eV too low, and that of an oxide of Al and Ti 1.5 eV too high. So a change in the barrier for electrons between insulators was no better than predicting none.", "caveats": ["By our own rule, a cell is partly crystallised if its cations' strongest Bragg peak is over half a perfect crystal's. Glassy ones have 0.15 to 0.4 of it, and some lie between.", "The hybrid's gaps of these glasses can miss those of real films by about 2 eV either way. Silica's is 9.9 eV against a measured 8.9 (Afanas'ev and Stesmans, 2000), and MgO's barriers on GaN are 2.3 eV for holes and 0.1 for electrons, against a measured 1.2 and 2.8 (Supardan and colleagues, 2019)."], "quench_ps": 13.8, "partly_crystallised": false, "density_g_cm3": 2.448, "optical_permittivity_zz": 2.499, "gap_ev": {"r2scan": 4.556, "hse06": 5.525, "dielectric_dependent_pbe0": 7.681, "dielectric_dependent_pbe0_with_vibrations": 7.448}, "cations": {"Al": {"anions_around": 4.0, "median_bond_angstrom": 1.809}, "Si": {"anions_around": 4.0, "median_bond_angstrom": 1.637}}, "largest_force_left_ev_angstrom": 0.031, "structure_from_learned_potential": {"lattice_angstrom": [[11.795, 0.0, 0.0], [0.0, 11.795, 0.0], [0.0, 0.0, 11.795]], "sites_fractional": [["Al", 0.4964, 0.3504, 0.647], ["N", 0.2039, 0.7815, 0.1269], ["Al", 0.8683, 0.895, 0.5301], ["O", 0.4485, 0.2883, 0.766], ["O", 0.3846, 0.6078, 0.5744], ["O", 0.6829, 0.1196, 0.4216], ["O", 0.1046, 0.4307, 0.3137], ["Si", 0.683, 0.7149, 0.2174], ["O", 0.8855, 0.4149, 0.2775], ["Al", 0.5422, 0.1863, 0.4889], ["N", 0.8001, 0.1406, 0.6172], ["O", 0.439, 0.3158, 0.5133], ["N", 0.4376, 0.3422, 0.9945], ["N", 0.5224, 0.7007, 0.7513], ["Si", 0.0467, 0.0113, 0.3861], ["O", 0.9048, 0.1229, 0.8143], ["O", 0.7276, 0.8659, 0.5343], ["O", 0.0553, 0.1152, 0.2973], ["O", 0.9083, 0.9468, 0.687], ["O", 0.304, 0.97, 0.8722], ["O", 0.9183, 0.524, 0.7795], ["O", 0.6398, 0.8114, 0.1123], ["O", 0.6166, 0.2602, 0.6075], ["O", 0.2298, 0.465, 0.5064], ["O", 0.21, 0.5872, 0.7083], ["Al", 0.6909, 0.9693, 0.1241], ["Si", 0.0077, 0.42, 0.2173], ["O", 0.6947, 0.7971, 0.3248], ["Al", 0.083, 0.7686, 0.563], ["Si", 0.7177, 0.2276, 0.6957], ["Si", 0.8159, 0.1358, 0.4703], ["O", 0.1156, 0.2825, 0.4843], ["Si", 0.1854, 0.3207, 0.8397], ["O", 0.028, 0.1506, 0.6359], ["O", 0.9463, 0.7449, 0.7828], ["O", 0.9972, 0.54, 0.1457], ["Si", 0.4249, 0.3314, 0.3725], ["Si", 0.0953, 0.8454, 0.1825], ["O", 0.4603, 0.4565, 0.3255], ["O", 0.6847, 0.0279, 0.9914], ["O", 0.5341, 0.6584, 0.977], ["Si", 0.2985, 0.767, 0.0308], ["Si", 0.9759, 0.288, 0.9999], ["O", 0.1057, 0.0506, 0.8649], ["Si", 0.9605, 0.6284, 0.8564], ["O", 0.9656, 0.1421, 0.0166], ["N", 0.0247, 0.301, 0.1332], ["N", 0.9201, 0.9251, 0.9267], ["Si", 0.9164, 0.0895, 0.6824], ["O", 0.5553, 0.8741, 0.9024], ["Al", 0.6762, 0.5263, 0.5098], ["O", 0.0918, 0.6186, 0.8913], ["O", 0.0483, 0.9744, 0.1132], ["O", 0.521, 0.8584, 0.4619], ["Al", 0.4334, 0.9702, 0.9369], ["Si", 0.2146, 0.9681, 0.5942], ["Si", 0.2155, 0.5779, 0.8469], ["Si", 0.8738, 0.8601, 0.8014], ["Si", 0.9295, 0.901, 0.0709], ["Si", 0.6205, 0.1363, 0.9435], ["N", 0.3131, 0.6687, 0.9184], ["O", 0.9672, 0.3675, 0.6277], ["Si", 0.4817, 0.5915, 0.669], ["Si", 0.5669, 0.3712, 0.0284], ["Si", 0.7838, 0.3477, 0.3357], ["O", 0.7439, 0.8363, 0.7885], ["O", 0.3324, 0.9066, 0.563], ["O", 0.2287, 0.4446, 0.8787], ["O", 0.5638, 0.4875, 0.619], ["N", 0.5161, 0.2282, 0.3376], ["O", 0.8, 0.5093, 0.5853], ["O", 0.4666, 0.0726, 0.5257], ["N", 0.2691, 0.2081, 0.8759], ["O", 0.0593, 0.3072, 0.8954], ["N", 0.4813, 0.1162, 0.9275], ["O", 0.78, 0.3524, 0.744], ["O", 0.0759, 0.8922, 0.3125], ["O", 0.1748, 0.6739, 0.5092], ["O", 0.6005, 0.4272, 0.1492], ["Si", 0.4657, 0.9422, 0.5586], ["N", 0.9763, 0.7775, 0.1263], ["Si", 0.9793, 0.0554, 0.906], ["Si", 0.5376, 0.7911, 0.014], ["Si", 0.5839, 0.4862, 0.2716], ["O", 0.6512, 0.4286, 0.9258], ["O", 0.1474, 0.0132, 0.4803], ["Si", 0.6421, 0.7948, 0.4562], ["Si", 0.7334, 0.3219, 0.8992], ["O", 0.9523, 0.7809, 0.5112], ["O", 0.5324, 0.9308, 0.6769], ["O", 0.8549, 0.3351, 0.9618], ["O", 0.8435, 0.2665, 0.4335], ["O", 0.5861, 0.6229, 0.2415], ["O", 0.7323, 0.2502, 0.2495], ["O", 0.6549, 0.2512, 0.0237], ["O", 0.1337, 0.8726, 0.6495], ["O", 0.6308, 0.6646, 0.4962], ["Si", 0.0713, 0.2801, 0.6127], ["Si", 0.2349, 0.0757, 0.8223], ["O", 0.426, 0.5258, 0.7846], ["N", 0.9113, 0.0255, 0.4505], ["Si", 0.1847, 0.3763, 0.4112], ["N", 0.6865, 0.1999, 0.8306], ["Si", 0.451, 0.6381, 0.8651], ["O", 0.888, 0.6339, 0.9728], ["Si", 0.4122, 0.2456, 0.8945], ["Si", 0.9184, 0.6468, 0.1077], ["Si", 0.2492, 0.5828, 0.5742], ["Al", 0.0322, 0.1394, 0.1584], ["N", 0.6821, 0.4453, 0.3738], ["N", 0.4134, 0.8496, 0.0484], ["O", 0.2371, 0.0702, 0.6846], ["O", 0.2908, 0.3175, 0.3469], ["O", 0.832, 0.9523, 0.1484], ["Al", 0.5996, 0.8346, 0.7607], ["O", 0.1663, 0.317, 0.7033], ["O", 0.6178, 0.0528, 0.2157], ["Si", 0.6314, 0.164, 0.2894], ["Si", 0.869, 0.4452, 0.6796], ["O", 0.7953, 0.6524, 0.1723]]}, "structure_after_r2scan": {"lattice_angstrom": [[12.121, 0.079, -0.018], [0.079, 11.591, -0.146], [-0.018, -0.146, 11.65]], "sites_fractional": [["Al", 0.4989, 0.3509, 0.65], ["N", 0.2017, 0.7918, 0.1234], ["Al", 0.8698, 0.8867, 0.5271], ["O", 0.448, 0.2832, 0.7633], ["O", 0.3864, 0.6108, 0.5707], ["O", 0.6831, 0.1165, 0.4172], ["O", 0.105, 0.4297, 0.3207], ["Si", 0.6832, 0.7155, 0.2179], ["O", 0.8862, 0.4171, 0.2894], ["Al", 0.545, 0.1868, 0.4871], ["N", 0.7994, 0.1363, 0.6153], ["O", 0.442, 0.3175, 0.5145], ["N", 0.4408, 0.3485, 0.9921], ["N", 0.5218, 0.6996, 0.7551], ["Si", 0.044, 0.0109, 0.388], ["O", 0.9111, 0.1258, 0.8108], ["O", 0.7316, 0.8668, 0.5375], ["O", 0.0508, 0.1171, 0.302], ["O", 0.907, 0.9421, 0.6841], ["O", 0.3048, 0.97, 0.8745], ["O", 0.9276, 0.5156, 0.7786], ["O", 0.6359, 0.8095, 0.1129], ["O", 0.6192, 0.2616, 0.6069], ["O", 0.2336, 0.4625, 0.5108], ["O", 0.2121, 0.5961, 0.7045], ["Al", 0.6909, 0.9675, 0.1155], ["Si", 0.0051, 0.4214, 0.2282], ["O", 0.6963, 0.7997, 0.3277], ["Al", 0.0878, 0.768, 0.5516], ["Si", 0.7197, 0.2283, 0.6937], ["Si", 0.8131, 0.1301, 0.4675], ["O", 0.1247, 0.2768, 0.4844], ["Si", 0.1829, 0.3229, 0.844], ["O", 0.0246, 0.1455, 0.6284], ["O", 0.9365, 0.7395, 0.7805], ["O", 0.9938, 0.5413, 0.1559], ["Si", 0.4273, 0.3334, 0.3733], ["Si", 0.0907, 0.8468, 0.1806], ["O", 0.4637, 0.4603, 0.3297], ["O", 0.6867, 0.0258, 0.9826], ["O", 0.5247, 0.6536, 0.9804], ["Si", 0.2969, 0.7736, 0.0307], ["Si", 0.9743, 0.2908, 0.0039], ["O", 0.1083, 0.0515, 0.8684], ["Si", 0.9624, 0.626, 0.8555], ["O", 0.9655, 0.1434, 0.0161], ["N", 0.0189, 0.3012, 0.1405], ["N", 0.921, 0.9265, 0.9232], ["Si", 0.9159, 0.0872, 0.6771], ["O", 0.5531, 0.8718, 0.9086], ["Al", 0.6774, 0.5269, 0.515], ["O", 0.0917, 0.626, 0.8878], ["O", 0.0412, 0.9761, 0.1153], ["O", 0.5254, 0.8617, 0.464], ["Al", 0.4322, 0.9704, 0.938], ["Si", 0.2156, 0.9674, 0.5922], ["Si", 0.2134, 0.5846, 0.8439], ["Si", 0.8687, 0.8593, 0.799], ["Si", 0.927, 0.9014, 0.0687], ["Si", 0.6192, 0.1341, 0.9374], ["N", 0.3118, 0.6724, 0.9156], ["O", 0.9653, 0.3634, 0.6161], ["Si", 0.4815, 0.5931, 0.6658], ["Si", 0.5669, 0.3738, 0.027], ["Si", 0.7838, 0.3473, 0.3371], ["O", 0.7408, 0.84, 0.7894], ["O", 0.3344, 0.9113, 0.5594], ["O", 0.228, 0.45, 0.8758], ["O", 0.5653, 0.4881, 0.6181], ["N", 0.5188, 0.2286, 0.3354], ["O", 0.7993, 0.5101, 0.5886], ["O", 0.4707, 0.0768, 0.5316], ["N", 0.2702, 0.2116, 0.8788], ["O", 0.0618, 0.3138, 0.9057], ["N", 0.4828, 0.1162, 0.9259], ["O", 0.7845, 0.3503, 0.7421], ["O", 0.0725, 0.8885, 0.3141], ["O", 0.1838, 0.676, 0.4978], ["O", 0.5998, 0.4267, 0.1515], ["Si", 0.4649, 0.9446, 0.562], ["N", 0.9761, 0.777, 0.1235], ["Si", 0.9827, 0.0556, 0.9027], ["Si", 0.5315, 0.7888, 0.0188], ["Si", 0.5847, 0.4869, 0.2761], ["O", 0.6531, 0.4307, 0.9281], ["O", 0.1458, 0.0115, 0.4798], ["Si", 0.6441, 0.7977, 0.4595], ["Si", 0.7338, 0.3194, 0.9061], ["O", 0.9566, 0.7728, 0.5087], ["O", 0.5272, 0.9293, 0.6831], ["O", 0.8544, 0.335, 0.9646], ["O", 0.8401, 0.2621, 0.4331], ["O", 0.5889, 0.6248, 0.2448], ["O", 0.7329, 0.2491, 0.2469], ["O", 0.6535, 0.251, 0.0225], ["O", 0.1388, 0.8693, 0.6453], ["O", 0.6313, 0.6671, 0.5012], ["Si", 0.0699, 0.2757, 0.6096], ["Si", 0.2343, 0.0762, 0.8256], ["O", 0.4239, 0.5234, 0.7777], ["N", 0.9101, 0.0194, 0.4489], ["Si", 0.1894, 0.3731, 0.4129], ["N", 0.688, 0.1993, 0.8285], ["Si", 0.4466, 0.6364, 0.864], ["O", 0.8914, 0.6263, 0.973], ["Si", 0.4122, 0.2471, 0.8933], ["Si", 0.9169, 0.646, 0.1099], ["Si", 0.2544, 0.5871, 0.5706], ["Al", 0.0267, 0.1396, 0.162], ["N", 0.6823, 0.4453, 0.3759], ["N", 0.4109, 0.8521, 0.052], ["O", 0.234, 0.0713, 0.6862], ["O", 0.2964, 0.3191, 0.3462], ["O", 0.8274, 0.9493, 0.1447], ["Al", 0.599, 0.8341, 0.7652], ["O", 0.156, 0.3138, 0.7077], ["O", 0.6167, 0.0524, 0.2076], ["Si", 0.6328, 0.1646, 0.2855], ["Si", 0.871, 0.4408, 0.6772], ["O", 0.7945, 0.6552, 0.1705]]}, "run_times": ["r²SCAN and HSE06 on the channel's crystal in our DFT code (8 atoms): 8 s on 16 vCPUs (Intel Xeon).", "melt, quench and vibrations of the glass with PET-MAD, 6 runs (120 atoms): 2,501 to 3,074 s each on 4 vCPUs (AMD EPYC).", "r²SCAN relaxation of the glass in our DFT code, 6 runs (120 atoms): 108 to 483 s each on 16 vCPUs (AMD EPYC, Intel Xeon).", "levels of the glass in our DFT code, once with HSE06 and twice with dielectric-dependent PBE0, 6 runs (120 atoms): 172 to 740 s each on 16 vCPUs (AMD EPYC, Intel Xeon).", "melt and quench of the insulator on the channel with PET-MAD, 10 runs (288 atoms): 874 to 2,252 s each on 16 vCPUs (AMD EPYC, Intel Xeon).", "r²SCAN relaxation of the stack in our DFT code, 10 runs (384 atoms): 168 to 975 s each on 16 vCPUs (AMD EPYC, Intel Xeon)."]}